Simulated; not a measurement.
{"formula": "Li2UI6", "space_group": "P-31c", "property": "band gap", "method": {"name": "HSE06, without phonons or spin–orbit coupling", "program": "dft", "known_error": "We have no test on such magnets, and in our tests on four magnetic dioxides of actinides HSE06 missed the measured gap by 0.3 eV on average."}, "notes": ["Spin–orbit coupling, which is left out, splits a partly filled f shell, and may change this gap markedly.", "The remaining notes are on the crystal's structure and ground state.", "A partly filled 5f shell has several states in r²SCAN, and a calculation can end in one that is up to 0.1 eV per atom above the lowest, with another gap and another ranking of the magnetic orders.", "The ground state's moments on uranium are the spins alone, without the orbital moments that spin–orbit coupling brings. The real moments on uranium, and their order, may be quite different, or they may vanish.", "r²SCAN puts the filled 5f levels of uranium too high and the empty ones too low, so the real gap may be much wider than r²SCAN's, as it was by 1.5 to 2 eV in our tests of three dioxides.", "r²SCAN+rVV10 can choose the wrong magnetic order, or give one to a crystal that really has none."], "caution": "Some of these results are doubtful; see the notes after them.", "values": {"band_gap_eV": 2.6, "gap_type": "direct", "valence_top_at": "L", "conduction_bottom_at": "L", "least_direct_gap_eV": 2.6, "band_gap_with_spin_orbit_eV": null}, "structure": {"cell": {"a": 7.371, "c": 13.821}, "sites": [["Li", "2a", 0, 0, 0.25], ["Li", "2c", "1/3", "2/3", 0.25], ["U", "2d", "2/3", "1/3", 0.25], ["I", "12i", -0.0019, 0.3313, 0.6252]], "relaxed_in": "r²SCAN+rVV10", "starting_structure": "a calculated one from the Materials Project"}, "ground_state": {"method": "r²SCAN+rVV10", "program": "dft", "energy_above_hull_meV_per_atom": 0, "band_gap_eV": 0.98, "band_gap_with_spin_orbit_eV": 0.85, "magnetic_order": "antiferromagnetic", "kind_of_order_is_decided_in_this_method": false}, "notes_on_the_results": {"notes": ["The valence bands are as high at Γ, to within 0.01 eV.", "HSE06's state is the lower of two that were found with the d or f orbitals filled differently, by 1 meV per atom.", "HSE06 with spin–orbit coupling isn't set up here for magnets. The change that the coupling makes in r²SCAN+rVV10 would leave a gap of 2.47 eV, but what it does to this partly filled shell there needn't hold in HSE06.", "The remaining notes are on the crystal's structure and ground state.", "The magnetic order is undecided, since the lowest states are too close to rank with confidence.", "The gap depends on the order: in r²SCAN+rVV10 and on the same k-points, another state, with a net moment of 2.0 μB per formula unit, has a gap that is 0.06 eV narrower.", "A distortion to a lower symmetry strains the crystal by up to 0.3% and shifts atoms by up to 0.01 Å, which is averaged out in the structure that is given."]}, "run_times": {"this_property": ["HSE06 single point with band energies, 2 runs (18 atoms, 12 k-points, bands at 6 k-points, spin-polarised): 22 to 26 min each on 32 vCPUs (AMD EPYC).", "PBEsol+U single point, 2 runs (18 atoms, 4 k-points, spin-polarised): 30 s to 8.0 min each on 4 vCPUs (AMD EPYC).", "PBEsol+U search for the lowest filling of the orbitals (18 atoms, 4 k-points, spin-polarised, light settings): 9.0 min on 4 vCPUs (AMD EPYC).", "Together these used 27 vCPU-hours."]}}